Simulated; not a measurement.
{"conductor": "Cu (fcc)", "space_group": "Fm-3m (225)", "shape": "a free-standing (100) film", "atoms_in_the_bare_cut's_repeat": "Cu28", "nominal_thickness_nm_at_r²SCAN's_lattice": 5.01, "series": ["The (100) films of Cu (fcc)"], "about": "The ballistic conductance counts the channels that are open along the current, with the atoms at rest. It's the most that this perfect periodic structure could pass, with ideal contacts, and isn't a resistivity: a real line conducts far less once it's longer than a mean free path, and roughness can scatter its surface's states most.", "method": "Plane-wave PAW DFT in VASP, in r²SCAN, PBEsol and RPBE, at 450 eV, with the datasets Cu, about 15 Å of vacuum and no dipole correction. The structure is r²SCAN's, and in PBEsol and RPBE it's scaled evenly to that method's own bulk volume, without being relaxed again. The self-consistent run, which gives the work function, has a Gaussian smearing of 0.06 eV, and k-points that span 96 Å or more. In its fixed potential we took the bands and their slopes at 171 k-points in r²SCAN. Our own script then continued each level linearly across its cell of that mesh, found the chemical potential at 300 K, and averaged the number of open channels over the electrons' energies. The bulk's values are calculated likewise, along the same direction. The nominal thickness is that of a layer that holds the conductor's atoms at the bulk's mean volume for an atom. The excess energy is at 0 K, over as much of the bulk crystal as its atoms make. 1 fΩ m² is 10⁻¹⁵ Ω m², and one quantum is 77.5 µS.", "structure_found_by": "It's a flat cut through the crystal. It keeps r²SCAN's bulk lattice along its plane, in the shortest repeat. PBEsol relaxed all its atoms, both as cut and from a shaken start with no symmetry. The shaken one ended no lower, to within 9 meV, so r²SCAN then relaxed the other. Longer repeats and other packings weren't searched, so it needn't be the lowest form, and a real film might reconstruct or break up. r²SCAN's relaxation has 0.1 eV of smearing, and k-points that span 40 Å or more. With those it also tried a start with parallel moments and one with mixed signs. No moment of 0.1 μB stayed that lowers the cell by 3 meV, so the final runs start with no spin.", "tests": "Our sums gave free electrons' exact conductance within 1% in one, two and three dimensions, but they can miscount at a node or a small gap, usually upwards, unless the mesh there is very fine. Several metals' bulk conductances are within about 1% of those that a second code, our DFT code, gave by another method, and CoSi's and CuAl2's within 3%. A finer mesh moved most tested bulks' by at most about 1%. In seven films, of Cu, Ru, Mo, NiAl, MoP, CoSi and NbAs, a cutoff of 600 eV, 5 Å more vacuum, denser k-points or a finer mesh for the bands moved r²SCAN's conductance by at most 1.1%, its excess energy by 0.4% and its work function by 0.03 eV (0.7%). ", "lab_check": "The conductance hasn't been checked against measurements. The work functions missed our check, on 24 clean faces of ten elements, in films of 1.5 nm or more, against Derry, Kern and Worth's recommended values (as arXiv:1902.07811 quotes them). On average r²SCAN's were 0.28 eV (5.9%) off, PBEsol's 0.20 eV (4.2%) and RPBE's 0.41 eV (8.7%), mostly too low, where our mark was 5%. Their changes between faces were 38 to 43% off, against a mark of 35%, though about 89% had the right sign.", "results": {"r²SCAN": {"ballistic_conductance_along": {"[011]": {"in_quanta_of_2e2_over_h_per_nm_of_width": 75.5, "per_area_of_the_cross_section_per_fOhm_m2": 1.17, "the_bulk's_per_fOhm_m2": 1.17, "over_the_bulk's": 0.995, "quanta_with_the_chemical_potential_shifted_by_eV": {"-0.2": 73.1, "-0.1": 74.0, "+0.1": 76.2, "+0.2": 76.5}, "conductivity_over_the_bulk's_if_all_states_had_one_lifetime": 0.965}, "[001]": {"in_quanta_of_2e2_over_h_per_nm_of_width": 70.4, "per_area_of_the_cross_section_per_fOhm_m2": 1.09, "the_bulk's_per_fOhm_m2": 1.11, "over_the_bulk's": 0.984, "quanta_with_the_chemical_potential_shifted_by_eV": {"-0.2": 67.7, "-0.1": 68.9, "+0.1": 70.9, "+0.2": 71.1}, "conductivity_over_the_bulk's_if_all_states_had_one_lifetime": 0.965}}, "density_of_states_at_the_chemical_potential_per_eV_and_atom_of_the_conductor": 0.285, "the_bulk's_density_of_states": 0.282, "work_function_eV": 4.53, "excess_energy_eV_per_atom": 0.049, "excess_energy_per_nominal_surface_J_m2": 1.7}, "PBEsol": {"lengths_scaled_by": 0.9966, "ballistic_conductance_along": {"[011]": {"in_quanta_of_2e2_over_h_per_nm_of_width": 75.7, "per_area_of_the_cross_section_per_fOhm_m2": 1.18, "the_bulk's_per_fOhm_m2": 1.18, "over_the_bulk's": 0.994, "quanta_with_the_chemical_potential_shifted_by_eV": {"-0.2": 73.3, "-0.1": 74.1, "+0.1": 76.6, "+0.2": 76.8}, "conductivity_over_the_bulk's_if_all_states_had_one_lifetime": 0.964}, "[001]": {"in_quanta_of_2e2_over_h_per_nm_of_width": 70.8, "per_area_of_the_cross_section_per_fOhm_m2": 1.1, "the_bulk's_per_fOhm_m2": 1.12, "over_the_bulk's": 0.983, "quanta_with_the_chemical_potential_shifted_by_eV": {"-0.2": 68.1, "-0.1": 69.2, "+0.1": 71.5, "+0.2": 71.6}, "conductivity_over_the_bulk's_if_all_states_had_one_lifetime": 0.964}}, "density_of_states_at_the_chemical_potential_per_eV_and_atom_of_the_conductor": 0.298, "the_bulk's_density_of_states": 0.295, "work_function_eV": 4.64, "excess_energy_eV_per_atom": 0.05, "excess_energy_per_nominal_surface_J_m2": 1.77}, "RPBE": {"lengths_scaled_by": 1.0272, "ballistic_conductance_along": {"[011]": {"in_quanta_of_2e2_over_h_per_nm_of_width": 73.7, "per_area_of_the_cross_section_per_fOhm_m2": 1.11, "the_bulk's_per_fOhm_m2": 1.12, "over_the_bulk's": 0.993, "quanta_with_the_chemical_potential_shifted_by_eV": {"-0.2": 71.5, "-0.1": 72.5, "+0.1": 74.3, "+0.2": 75.2}, "conductivity_over_the_bulk's_if_all_states_had_one_lifetime": 0.965}, "[001]": {"in_quanta_of_2e2_over_h_per_nm_of_width": 68.5, "per_area_of_the_cross_section_per_fOhm_m2": 1.03, "the_bulk's_per_fOhm_m2": 1.05, "over_the_bulk's": 0.982, "quanta_with_the_chemical_potential_shifted_by_eV": {"-0.2": 66.2, "-0.1": 67.2, "+0.1": 69.1, "+0.2": 69.8}, "conductivity_over_the_bulk's_if_all_states_had_one_lifetime": 0.965}}, "density_of_states_at_the_chemical_potential_per_eV_and_atom_of_the_conductor": 0.311, "the_bulk's_density_of_states": 0.309, "work_function_eV": 4.31, "excess_energy_eV_per_atom": 0.036, "excess_energy_per_nominal_surface_J_m2": 1.21}}, "agreement_on_the_conductance_per_area": {"[011]": {"range_across_methods_as_percent_of_their_mean": 6, "it_is": "within 3% of the bulk's in at least one method"}, "[001]": {"range_across_methods_as_percent_of_their_mean": 6, "it_is": "within 3% of the bulk's in at least one method"}}, "inside_the_film": {"about": "In r²SCAN. The shares of the conductance along [011] weigh each state by its projections on the atoms' spheres, which favour d orbitals.", "layers": 28, "spacings_of_the_top_layers_in_the_bulk_and_here_A": [[1.788, 1.741], [1.788, 1.8], [1.788, 1.794]], "percent_of_the_conductance_by_layer_from_the_top": [["Cu", 3.3], ["Cu", 3.5], ["Cu", 3.6], ["Cu", 3.7], ["Cu", 3.6], ["Cu", 3.6], ["Cu", 3.6], ["Cu", 3.6], ["Cu", 3.6], ["Cu", 3.6], ["Cu", 3.6], ["Cu", 3.6], ["Cu", 3.6], ["Cu", 3.6], ["Cu", 3.6], ["Cu", 3.6], ["Cu", 3.6], ["Cu", 3.6], ["Cu", 3.6], ["Cu", 3.6], ["Cu", 3.6], ["Cu", 3.6], ["Cu", 3.6], ["Cu", 3.6], ["Cu", 3.7], ["Cu", 3.6], ["Cu", 3.5], ["Cu", 3.3]], "surface_states": {"about": "States with over three quarters of their weight within 5 Å of the outermost atoms. We haven't tested which of them are topological.", "percent_of_the_conductance": 2, "percent_of_the_atoms_that_lie_there": 21}}, "structure_in_r²SCAN": {"repeat_A": [[2.5284, 0.0, 0.0], [0.0, 2.5284, 0.0]], "currents'_directions": {"[011]": [1.0, 0.0, 0.0], "[001]": [0.707, 0.707, 0.0]}, "atoms_A": [["Cu", 1.264, 1.264, 7.538], ["Cu", 0.0, 0.0, 9.279], ["Cu", 1.264, 1.264, 11.079], ["Cu", 0.0, 0.0, 12.873], ["Cu", 1.264, 1.264, 14.661], ["Cu", 0.0, 0.0, 16.451], ["Cu", 1.264, 1.264, 18.24], ["Cu", 0.0, 0.0, 20.027], ["Cu", 1.264, 1.264, 21.815], ["Cu", 0.0, 0.0, 23.604], ["Cu", 1.264, 1.264, 25.394], ["Cu", 0.0, 0.0, 27.181], ["Cu", 1.264, 1.264, 28.968], ["Cu", 0.0, 0.0, 30.756], ["Cu", 1.264, 1.264, 32.544], ["Cu", 0.0, 0.0, 34.332], ["Cu", 1.264, 1.264, 36.119], ["Cu", 0.0, 0.0, 37.906], ["Cu", 1.264, 1.264, 39.696], ["Cu", 0.0, 0.0, 41.485], ["Cu", 1.264, 1.264, 43.273], ["Cu", 0.0, 0.0, 45.06], ["Cu", 1.264, 1.264, 46.849], ["Cu", 0.0, 0.0, 48.639], ["Cu", 1.264, 1.264, 50.427], ["Cu", 0.0, 0.0, 52.221], ["Cu", 1.264, 1.264, 54.021], ["Cu", 0.0, 0.0, 55.762]]}, "run_times": ["r²SCAN relaxation of a bulk crystal, in VASP (1 atoms): 18 s on 16 vCPUs (AMD EPYC).", "r²SCAN bands of a bulk crystal, in VASP (1 atoms): 175 s on 16 vCPUs (AMD EPYC).", "PBEsol relaxation of a bulk crystal, in VASP, 2 runs (1 atoms): 5 to 10 s each on 16 vCPUs (AMD EPYC).", "PBEsol bands of a bulk crystal, in VASP (1 atoms): 83 s on 16 vCPUs (AMD EPYC).", "RPBE relaxation of a bulk crystal, in VASP, 2 runs (1 atoms): 6 to 14 s each on 16 vCPUs (AMD EPYC).", "RPBE bands of a bulk crystal, in VASP (1 atoms): 78 s on 16 vCPUs (AMD EPYC).", "PBEsol relaxation of a film, in VASP, 2 runs (28 atoms): 610 to 5,895 s each on 16 vCPUs (Intel Xeon).", "r²SCAN relaxation of a film, in VASP (28 atoms): 3,814 s on 16 vCPUs (AMD EPYC).", "r²SCAN single point of a film, in VASP, 2 runs (28 atoms): 4,122 to 4,549 s each on 16 vCPUs (AMD EPYC).", "r²SCAN bands of a film, in VASP (28 atoms): 16,640 s on 16 vCPUs (AMD EPYC).", "r²SCAN single point of a bulk crystal, in VASP (1 atoms): 98 s on 16 vCPUs (AMD EPYC).", "PBEsol bands of a film, in VASP (28 atoms): 6,408 s on 16 vCPUs (AMD EPYC).", "PBEsol single point of a bulk crystal, in VASP (1 atoms): 50 s on 16 vCPUs (AMD EPYC).", "RPBE bands of a film, in VASP (28 atoms): 4,200 s on 32 vCPUs (AMD EPYC).", "RPBE single point of a bulk crystal, in VASP (1 atoms): 128 s on 16 vCPUs (AMD EPYC)."]}